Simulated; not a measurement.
{"formula": "Rb2KBiBr6", "space_group": "P2_1/c", "property": "relaxed structure and formation energy", "method": {"name": "r²SCAN+rVV10", "program": "dft"}, "notes": ["A learned potential took the relaxation's first steps, and DFT finished it. No distortion of lower symmetry was looked for, except any that an order of spins or orbitals brings, so the crystal may be unstable against one.", "The values with spin–orbit coupling rest on a further run, with no atom moved. All the others leave it out. In our tests on four compounds of Pb, formation energies lay 0.12 eV per atom below measured enthalpies on average without the coupling, and 0.03 below with it.", "The hull is built from a list of measured and predicted phases of these elements, in the same method. Most of those were relaxed by a learned potential and then loosely by DFT, which in a few left the potential's cell as it was.", "Without spin–orbit coupling, which lowers free atoms of Tl, Pb, Bi and Po, the cohesive energy is too high.", "A label such as Br1 counts that element's sites, in the structure's order.", "The formation energy is relative to bcc Rb, bcc K, rhombohedral Bi and solid Br₂.", "Our list of phases has no other structure of this formula, so none was compared.", "Without spin–orbit coupling, the gap in r²SCAN+rVV10 of a compound of Pb, Bi or Po can be far wider than the real one, as it is in PbTe and Bi₂Te₃.", "With spin–orbit coupling a gap in r²SCAN+rVV10 is usually too narrow, so it needn't be nearer the real one than the gap without."], "values": {"formation_energy_eV_per_atom": -1.555, "energy_above_hull_meV_per_atom": 13, "cohesive_energy_eV_per_atom": 2.96, "band_gap_eV": 3.94, "gap_is_direct": false, "least_direct_gap_eV": 4.01, "density_g_per_cm3": 4.01, "volume_Å3_per_atom": 37.16, "magnetic_order": "none", "formation_energy_with_spin_orbit_eV_per_atom": -1.515, "band_gap_with_spin_orbit_eV": 2.9, "least_direct_gap_with_spin_orbit_eV": 2.97, "dimensions_of_bonding": 3, "is_polar": false, "nearest_neighbours_Å": {"Bi–Br": 2.85, "K–Br": 3.15, "Rb–Br": 3.39}, "neighbours": {"Rb": "8 Br at 3.39 to 3.98 Å [1 more Br at 4.60 Å]", "K": "6 Br (2 at 3.15, 2 at 3.20 and 2 at 3.21 Å) [KBr₆ octahedron, angles 85 to 95°]", "Bi": "6 Br (2 at 2.85 and 4 at 2.87 Å) [BiBr₆ octahedron]", "Br1": "1 Bi at 2.87 Å, 1 K at 3.21 Å and 3 Rb (1 at 3.41, 1 at 3.62 and 1 at 3.90 Å)", "Br2": "1 Bi at 2.87 Å, 1 K at 3.20 Å and 3 Rb (1 at 3.47, 1 at 3.61 and 1 at 3.98 Å)", "Br3": "1 Bi at 2.85 Å, 1 K at 3.15 Å and 2 Rb at 3.39 and 3.40 Å"}, "lowest_mixture_of_other_formulas": [{"formula": "Rb3BiBr6", "space_group": "Pnma", "share_of_atoms": 0.667, "formation_energy_eV_per_atom": -1.574, "structure_is_from": "the Materials Project"}, {"formula": "K2BiBr5", "space_group": "Pnma", "share_of_atoms": 0.267, "formation_energy_eV_per_atom": -1.449, "structure_is_by_analogy": true}, {"formula": "KBr", "space_group": "Fm-3m", "share_of_atoms": 0.067, "formation_energy_eV_per_atom": -1.979, "structure_is_from": "the Materials Project"}], "energy_above_that_mixture_meV_per_atom": 13}, "structure": {"cell": {"a": 7.668, "b": 8.534, "c": 13.586, "beta": 123.29}, "sites": [["Rb", "4e", 0.2119, 0.093, 0.751], ["K", "2a", 0, 0, 0], ["Bi", "2d", 0.5, 0, 0.5], ["Br", "4e", 0.1368, 0.1719, 0.4469], ["Br", "4e", 0.2785, 0.7079, 0.4402], ["Br", "4e", 0.383, 0.0364, 0.2624]], "relaxed_in": "r²SCAN+rVV10", "before_relaxation": {"source": "a calculated one from the Alexandria database", "space_group": "P2_1/c", "cell": {"a": 8.113, "b": 8.609, "c": 14.147, "beta": 124.57}, "sites": [["Rb", "4e", 0.2199, 0.0758, 0.7475], ["K", "2a", 0, 0, 0], ["Bi", "2d", 0.5, 0, 0.5], ["Br", "4e", 0.158, 0.1825, 0.4461], ["Br", "4e", 0.2612, 0.7196, 0.4351], ["Br", "4e", 0.3841, 0.0426, 0.2673]]}}, "notes_on_the_results": {"notes": ["No moments survive from a start with parallel spins.", "The band gap is indirect, from the zone-boundary point k = (0, 0.5, 0.5) to the zone-boundary point k = (0.5, 0, 0). The least direct gap lies at the zone-boundary point k = (0.5, 0, 0). Here k is in the reciprocal axes of the conventional cell."], "on_the_method": {"known_error": "On compounds with a large volume per atom in our tests, it missed measured formation enthalpies by 0.06 eV per atom and volumes by 1.7% on average. Its competing phases and elements may have used any of our builds. Put on one zero, their energies agreed within 0.13 meV per atom in nine of ten, but about one magnetic run in fifty ended in another state."}}, "run_times": {"relaxation_and_ground_state": ["The learned potential PET-MAD, first guess at the structure, which DFT may not use (20 atoms): 11 s on 4 vCPUs (AMD EPYC).", "r²SCAN+rVV10 single point (20 atoms, 18 k-points, spin-polarised): 13 s on 16 vCPUs (Intel Xeon).", "r²SCAN+rVV10 single point (20 atoms, 12 k-points): 16 s on 4 vCPUs (Intel Xeon).", "r²SCAN+rVV10 relaxation, 2 runs (20 atoms): 8 s (60 k-points, 2 steps) and 10 s (18 k-points, 7 steps) on 16 vCPUs (AMD EPYC).", "r²SCAN+rVV10 single point with band energies, 2 runs (20 atoms, 18 k-points): 21 s (bands at 57 k-points) and 29 s (bands at 31 k-points) on 16 vCPUs (Intel Xeon).", "r²SCAN+rVV10+SOC single point with band energies, 2 runs (20 atoms, 12 k-points): 29 s (with a search for the band edges over many further k-points) and 34 s (bands at 11 k-points) on 16 vCPUs (Intel Xeon).", "Together these used 40 vCPU-minutes."]}}